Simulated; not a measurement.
{"formula": "ScGa2", "space_group": "Cmmm", "property": "surface energy and work function", "of": {"face": "(0 0 1)", "terminations": ["Sc2Ga, with 3 Ga at 2.06 Å beneath it as cut", "3 Ga, with Sc2Ga at 2.06 Å beneath it as cut"]}, "method": {"name": "r²SCAN on a slab", "program": "dft", "known_error": "In our r²SCAN tests, work functions were 0.2 eV too low on average and up to 0.7 (37 faces of 16 crystals), and five elements' mean surface energies within 21% of measurement; compounds' are untested."}, "notes": ["The surface stress is rough: in our test on one face of a metal, it went from 0.8 to 1.9 N/m with the mesh and the thickness.", "The cut breaks 31.1 Sc–Ga (2.82 to 2.97 Å) and 15.6 Ga–Ga (2.90 to 3.04 Å) bonds per nm², for the two new faces together.", "The slab's two sides differ, so its energy and stress are their means, and any pair of numbers is in the order of the terminations.", "The slab is bare and stoichiometric. A learned potential (PET-OMat) chose its cut and starting positions, from which r²SCAN relaxed it, with its middle held. A reconstruction may have been missed, and no other thickness was tried.", "The remaining notes are on the crystal's structure and ground state.", "A real form can lie above another if it is made at high pressure or temperature. DFT can also misrank two forms, as r²SCAN puts rutile above anatase, and hcp Co above bcc."], "structure": {"cell": {"a": 4.078, "b": 12.599, "c": 4.123}, "sites": [["Sc", "4i", 0, 0.3473, 0], ["Ga", "2a", 0, 0, 0], ["Ga", "2c", 0.5, 0, 0.5], ["Ga", "4j", 0, 0.1772, 0.5]], "relaxed_in": "r²SCAN", "starting_structure": "a calculated one from the Materials Project", "slab": {"atoms": 24, "thickness_A": 16.5, "surface_cell": {"a": 4.08, "b": 6.62, "gamma": 107.9}}}, "values": {"mean_surface_energy_J_per_m2": 1.5, "work_function_eV": [3.75, 4.03], "mean_tensile_surface_stress_averaged_over_directions_N_per_m": 0.6, "outer_atoms_move_out_from_slab_middle_A": [{"Sc": -0.04, "Ga": -0.14}, {"Ga": {"least": -0.12, "greatest": 0.13}}]}, "ground_state": {"method": "r²SCAN", "program": "dft", "energy_above_hull_meV_per_atom": 50, "magnetic_order": "none"}, "notes_on_the_results": {"notes": ["Another cut of this face gives 1.4 J/m².", "The remaining notes are on the crystal's structure and ground state.", "The crystal lies 50 meV per atom above another structure of this formula, a measured one (COD 1523235) in space group Imma."]}, "run_times": {"this_property": ["The learned potential PET-OMat, first guess at the structure, which DFT may not use (6 atoms): 7 s on 4 vCPUs (Intel Xeon).", "The learned potential PET-OMat, screening and relaxations of candidate slabs, 3 runs (at most 112 atoms): from 51 s (1 face) to 2.8 min (13 faces) on 16 vCPUs, summing to 4.5 min.", "r²SCAN relaxation in a fixed cell, 5 runs (cell with vacuum): from 15 s (18 atoms, 81 k-points, 4 steps) to 1.9 min (48 atoms, 27 k-points, 6 steps) on 16 vCPUs, summing to 5.0 min.", "r²SCAN single point, 10 runs: from 7 s (6 atoms, 2,142 k-points) to 78 s (24 atoms, 126 k-points, cell with vacuum) on 16 vCPUs, summing to 5.7 min.", "Together these used 4.1 vCPU-hours.", "These runs were for 5 cuts of its faces together."]}}